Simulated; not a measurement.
{"formula": "V3Fe5", "space_group": "Cmmm", "property": "magnetocrystalline anisotropy and orbital moments", "method": {"name": "r²SCAN with spin–orbit coupling, in the projected form, by second variation, summed by tetrahedra, without the spins' canting", "program": "dft", "known_error": "On 20 ferromagnetic metals in our tests, given their measured structures and orders, it had the measured easy direction for 16 and the anisotropy constant within a factor of two for 10, but another order can reverse its sign. r²SCAN has no unique form for spins that can tilt. On 60 random magnets with small cells, in the DFT code but with smearing, older PAW data and coarser k-meshes, the spin–orbit part in its multicollinear form, which we trust less, differed from the projected form's by a median of 21%, and had the other sign for 6."}, "notes": ["These values belong to the calculated collinear order, which may well not be the real one, and another order would have others.", "The anisotropy is for 0 K, and includes the dipolar energy. We haven't tested the orbital moments against measurements.", "The remaining notes are on the crystal's structure and ground state.", "r²SCAN puts the magnetic metals Cr, Fe and Co too low in energy beside many of their compounds, so one that has been made can seem unstable, most of all where that element is among its competing phases.", "r²SCAN can give a metal moments that are too large, or that the real one lacks, and can choose the wrong order."], "caution": "Some of these results are doubtful; see the notes after them.", "structure": {"cell": {"a": 5.816, "b": 8.226, "c": 4.12}, "sites": [["V", "2a", 0, 0, 0], ["V", "4j", 0, 0.2549, 0.5], ["Fe", "2b", 0.5, 0, 0], ["Fe", "4e", 0.25, 0.25, 0], ["Fe", "4h", 0.2469, 0, 0.5]], "relaxed_in": "r²SCAN", "starting_structure": "a calculated one from the Alexandria database"}, "values": {"anisotropy_constant_MJ_per_m3": 0.0034, "anisotropy_energy_meV_per_magnetic_atom": 0.0003, "easy_axis": "a", "direction_is_clear_of_the_k_point_error": false, "spin_magnetisation_T": 0.82, "orbital_moments_μB": {"spins along a": {"V1": -0.024, "V2": -0.028, "Fe1": 0.054, "Fe2": 0.045, "Fe3": 0.045}, "spins along b": {"V1": -0.027, "V2": -0.026, "Fe1": 0.055, "Fe2": 0.043, "Fe3": 0.048}}}, "ground_state": {"method": "r²SCAN", "program": "dft", "energy_above_hull_meV_per_atom": 47, "magnetic_order": "ferrimagnetic"}, "notes_on_the_results": {"notes": ["In the calculated order, spins are opposed in all of the Fe3–V2 pairs at 2.50 Å and in all of the Fe3–V1 pairs at 2.51 Å. An element's sites are numbered as they come in the structure. The real crystal's pattern can be another.", "Spin–orbit coupling is added to the collinear state by second variation. In r²SCAN the spin moments within atomic spheres are V1 −1.30, V2 −1.44, Fe1 2.78, Fe2 2.42, Fe3 2.47 μB. The magnetic atoms are taken to be those of V1, V2, Fe1, Fe2 and Fe3.", "The easiest direction comes out as a. Spins along b cost 0.0003 meV per magnetic atom more, and along c, the hardest, 0.0003. The barrier between the first two is K = 0.0034 MJ/m³, to within about 0.0166 from the k-points and how they are summed. K is too near its error, so which direction is easier isn't settled.", "In meV per magnetic atom, the energy along b less that along a is made of −0.0024 from spin–orbit coupling in second variation with smearing, +0.0014 from removing the smearing and +0.0013 from the dipolar fields between the atoms (without a sample's shape). Half the change in each element's spin–orbit energy is V −0.0026, Fe +0.0002. That splits what two elements cause together equally between them, and would add up to the first part if second order were exact. The shares leave out what removing the smearing adds, so they are at best a rough guide to which element causes the anisotropy.", "Orbital moments are means over a site's atoms, projected on orthogonalised (Löwdin) atomic orbitals, in second variation, and positive where parallel to the atom's spin.", "The anisotropy field 2|K|/M would be 0.0104 T and the hardness 0.08, but no field, magnetic hardness or energy product is given as a value, since K's sign isn't settled.", "The dipolar part is summed over the spin density of the run without spin–orbit coupling. It leaves out each atom's field on itself, taking an atom to be all the points that lie nearest to it. With touching spheres as the atoms, it would be +0.0012 meV per magnetic atom, in place of +0.0013.", "In its projected form, r²SCAN sees the spin density only along the direction that is being tested, so a tilt of the spins away from that direction has no exchange field. Symmetry lets the spins cant when they lie along some of these directions. The projected form leaves out the energy of that canting, which can exceed the whole anisotropy, and reverse its sign.", "The finest k-mesh has 4,096 points. The directions' energies are summed on it by tetrahedra, which have no smearing but converge more slowly with the k-mesh. The density, the spin and orbital moments and the elements' shares have a Gaussian smearing of 0.1 eV. The PAW data and the cutoff, of 561 eV, are the defaults of the DFT code."]}, "run_times": {"this_property": ["r²SCAN single point (8 atoms, 512 k-points, spin-polarised): 44 s on 4 vCPUs (Intel Xeon).", "NumPy and SciPy, dipolar sum over the spin density: 6 s on 4 vCPUs (Intel Xeon).", "r²SCAN single point with force-theorem magnetic anisotropy, continued from the converged state (8 atoms, 512 k-points, 4,096-point k-mesh for the non-self-consistent bands, spin-polarised): 7.9 min on 4 vCPUs (Intel Xeon).", "Together these used 35 vCPU-minutes."]}}